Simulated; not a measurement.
{"formula": "YMnRuSi2", "space_group": "I-4m2", "property": "magnetocrystalline anisotropy and orbital moments", "method": {"name": "r²SCAN with spin–orbit coupling, in the projected form, by second variation, summed by tetrahedra", "program": "dft", "known_error": "On 20 ferromagnetic metals in our tests, given their measured structures and orders, it had the measured easy direction for 16 and the anisotropy constant within a factor of two for 10, but another order can reverse its sign. r²SCAN has no unique form for spins that can tilt. On 60 random magnets with small cells, in the DFT code but with smearing, older PAW data and coarser k-meshes, the spin–orbit part in its multicollinear form, which we trust less, differed from the projected form's by a median of 21%, and had the other sign for 6. In the projected form, second variation came within 10% of self-consistent runs for 56 of the 58 of those that had both."}, "notes": ["The anisotropy field is 2K/M, the magnetic hardness is √(K/μ₀M²), and the bound on the energy product is for a coercivity as large as that field.", "The anisotropy is for 0 K, and includes the dipolar energy. We haven't tested the orbital moments against measurements.", "The remaining notes are on the crystal's structure and ground state.", "r²SCAN can give a metal moments that are too large, or that the real one lacks, and can choose the wrong order."], "values": {"anisotropy_constant_MJ_per_m3": 1.23, "anisotropy_energy_meV_per_magnetic_atom": 0.62, "easy_axis": "c", "direction_is_clear_of_the_k_point_error": true, "anisotropy_field_T": 7.8, "magnetic_hardness_parameter": 3.14, "bound_on_the_energy_product_kJ_per_m3": 31, "spin_magnetisation_T": 0.4, "orbital_moments_μB": {"spins along c": {"Y": 0.003, "Mn": 0.03}, "spins along a": {"Y": 0.001, "Mn": 0.03}}}, "structure": {"cell": {"a": 3.979, "c": 10.292}, "sites": [["Y", "2a", 0, 0, 0], ["Mn", "2c", 0, 0.5, 0.25], ["Ru", "2d", 0, 0.5, 0.75], ["Si", "4e", 0, 0, 0.3806]], "relaxed_in": "r²SCAN", "starting_structure": "a calculated one from the Open Quantum Materials Database"}, "ground_state": {"method": "r²SCAN", "program": "dft", "energy_above_hull_meV_per_atom": 0, "magnetic_order": "ferromagnetic"}, "notes_on_the_results": {"notes": ["Spin–orbit coupling is added to the collinear state by second variation. In r²SCAN the spin moments within atomic spheres are Y −0.08, Mn 3.00, Si −0.06 μB.", "The easy axis is c. Spins at right angles to it, along a, cost 0.62 meV per magnetic atom more, so K = 1.23 MJ/m³, to within about 0.01 from the k-points and how they are summed.", "In meV per magnetic atom, the energy along a less that along c is made of +0.64 from spin–orbit coupling in second variation with smearing, +0.00 from removing the smearing and −0.02 from the dipolar fields between the atoms (without a sample's shape). Half the change in each element's spin–orbit energy is Y +0.06, Mn +0.29, Ru +0.30, Si −0.01. That splits what two elements cause together equally between them, and would add up to the first part if second order were exact.", "Orbital moments are means over a site's atoms, projected on orthogonalised (Löwdin) atomic orbitals, in second variation, and positive where parallel to the atom's spin.", "The dipolar part is summed over the spin density of the run without spin–orbit coupling. It leaves out each atom's field on itself, taking an atom to be all the points that lie nearest to it.", "In its projected form, r²SCAN sees the spin density only along the direction that is being tested, so a tilt of the spins away from that direction has no exchange field.", "The finest k-mesh has 4,096 points. The directions' energies are summed on it by tetrahedra, which have no smearing but converge more slowly with the k-mesh. The density, the spin and orbital moments and the elements' shares have a Gaussian smearing of 0.1 eV. The PAW data and the cutoff, of 528 eV, are the defaults of the DFT code."]}, "run_times": {"this_property": ["r²SCAN single point (5 atoms, 512 k-points, spin-polarised): 19 s on 4 vCPUs (Intel Xeon).", "NumPy and SciPy, dipolar sum over the spin density: 3 s on 4 vCPUs (Intel Xeon).", "r²SCAN single point with force-theorem magnetic anisotropy, continued from the converged state, 2 runs (5 atoms, 512 k-points, spin-polarised): 36 s and 2.0 min (4,096-point k-mesh for the non-self-consistent bands) on 4 vCPUs (Intel Xeon).", "Together these used 12 vCPU-minutes."]}}